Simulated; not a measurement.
{"formula": "ZnVP2O7", "space_group": "P-1", "property": "effective masses", "method": {"name": "r²SCAN+U without spin–orbit coupling or phonons, as the bare bands' conductivity masses, averaged over each edge's carriers at 300 K", "program": "The DFT code and BoltzTraP2 26.3.1"}, "notes": ["A carrier's mass is the harmonic mean over directions.", "The distance to the next band is the least at one k-point, among the states within 0.1 eV of the edge.", "The moments are held in their order, which a real crystal may have lost at 300 K. Another order, even of nearly the same energy, can halve or double a heavy mass.", "Values are capped at 50 mₑ. A heavier mass is only rough, and the interpolation's noise can make it far too light.", "These masses can depend strongly on the U, and with the same U two codes differed by a quarter in one of our tests. Real carriers in such a crystal may hop as small polarons, which are left out.", "Coordinates of k are in the reciprocal axes of the conventional cell.", "The remaining notes are on the crystal's structure and ground state.", "In our tests on oxides, the gap in r²SCAN with a U missed measured ones by 0.5 eV on average, and was about as often too wide as too narrow.", "r²SCAN+U can choose the wrong magnetic order, or give one to a crystal that really has none."], "caution": "Some of these results are doubtful; see the notes after them.", "structure": {"cell": {"a": 5.581, "b": 6.454, "c": 7.316, "alpha": 81.7, "beta": 87.41, "gamma": 71.12}, "sites": [["Zn", "2i", 0.2471, 0.152, 0.207], ["V", "2i", 0.3372, 0.6629, 0.6507], ["P", "2i", 0.1823, 0.684, 0.0935], ["P", "2i", 0.2327, 0.1977, 0.6208], ["O", "2i", 0.0543, 0.2078, 0.4655], ["O", "2i", 0.0813, 0.2798, 0.7982], ["O", "2i", 0.1014, 0.6936, 0.8941], ["O", "2i", 0.2894, 0.8625, 0.1209], ["O", "2i", 0.3456, 0.449, 0.1685], ["O", "2i", 0.3895, 0.3507, 0.5706], ["O", "2i", 0.3998, 0.9604, 0.6831]], "relaxed_in": "r²SCAN+U (U = 1 eV on V)", "starting_structure": "a calculated one from the Alexandria database"}, "values": {"electron_mass_mₑ": 0.54, "electron_masses_by_direction_mₑ": {"at 18° from b": 0.49, "at 10° from [1−11]": 0.5, "at 10° from [10−1]": 0.66}, "electron_density_of_states_mass_mₑ": 0.53, "effective_density_of_conduction_states_at_300_K_per_cm3": 9.8e+18, "conduction_bottom_at": "Γ", "distance_to_the_next_conduction_band_of_its_spin_eV": 1.49, "hole_mass_mₑ": "over 50", "hole_masses_by_direction_mₑ": {"at 11° from the normal to the ac plane": "over 50", "at 5° from a": "over 50", "at 3° from the normal to the ab plane": "over 50"}, "hole_density_of_states_mass_mₑ": 35, "effective_density_of_valence_states_at_300_K_per_cm3": 5.2e+21, "valence_top_at": "near k = (0.21, 0.26, 0.28)", "distance_to_the_next_valence_band_of_its_spin_eV": 0.04}, "ground_state": {"method": "r²SCAN+U", "program": "dft", "energy_above_hull_meV_per_atom": 20, "magnetic_order": "antiferromagnetic"}, "notes_on_the_results": {"notes": ["Holes, whose edge lies at a point near k = (0.21, 0.26, 0.28): 99 mₑ at 11° from the normal to the ac plane, 150 at 5° from a and 740 at 3° from the normal to the ab plane, with a harmonic mean of 170. Their density-of-states mass, with all bands and valleys, is 35.1 mₑ. At the edge's own wavevector, the next band of its spin lies 0.11 eV lower. Among the states within 0.1 eV of the edge, that vertical distance falls to about 0.04 eV.", "The remaining notes are on the crystal's structure and ground state.", "Another structure of this formula, one from the Materials Project in space group P2_1/c, lies 6 meV per atom below the crystal."], "on_the_method": {"known_error": "We have no test on magnets or on bands as narrow as its holes', whose masses depend strongly on the functional and the U, and whose real carriers often hop as small polarons."}}, "run_times": {"this_property": ["r²SCAN+U single point with band energies, 6 runs (22 atoms, 168 k-points, spin-polarised): from 41 s (bands at 1 k-point) to 3.9 min (bands at 320 k-points) on 16 vCPUs, summing to 13 min.", "BoltzTraP2, band interpolation and Boltzmann transport (22 atoms, 8 bands, 513 irreducible k-points): 13 s on 4 vCPUs (AMD EPYC).", "Together these used 3.4 vCPU-hours."]}}